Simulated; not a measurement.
{"formula": "KNa3Np2S6", "space_group": "C2/m", "property": "band gap", "method": {"name": "HSE06, without phonons or spin–orbit coupling", "program": "dft", "known_error": "We have no test on such magnets, and in our tests on four magnetic dioxides of actinides HSE06 missed the measured gap by 0.3 eV on average."}, "notes": ["Whether the gap is direct is judged in the zone of the magnetic cell, which is twice as large as the crystal's primitive cell and folds its bands.", "Spin–orbit coupling, which is left out, splits a partly filled f shell, and may change this gap markedly.", "The remaining notes are on the crystal's structure and ground state.", "A partly filled 5f shell has several states in r²SCAN, and a calculation can end in one that is up to 0.1 eV per atom above the lowest, with another gap and another ranking of the magnetic orders.", "The ground state's moments on neptunium are the spins alone, without the orbital moments that spin–orbit coupling brings. The real moments on neptunium, and their order, may be quite different, or they may vanish.", "r²SCAN puts the filled 5f levels of neptunium too high and the empty ones too low, so the real gap may be much wider than r²SCAN's.", "r²SCAN can choose the wrong magnetic order, or give one to a crystal that really has none."], "values": {"band_gap_eV": 2.22, "gap_type": "indirect, but nearly direct", "least_direct_gap_eV": 2.23, "band_gap_with_spin_orbit_eV": null}, "structure": {"cell": {"a": 17.531, "b": 4.083, "c": 8.362, "beta": 101.61}, "sites": [["K", "2a", 0, 0, 0], ["Na", "2c", 0, 0, 0.5], ["Na", "4i", 0.3424, 0, 0.1652], ["Np", "4i", 0.3352, 0, 0.6686], ["S", "4i", 0.1743, 0, 0.5645], ["S", "4i", 0.1776, 0, 0.1213], ["S", "4i", 0.4838, 0, 0.7223]], "relaxed_in": "r²SCAN", "starting_structure": "a calculated one from the Alexandria database"}, "ground_state": {"method": "r²SCAN", "program": "dft", "energy_above_hull_meV_per_atom": 72, "band_gap_eV": 1.09, "band_gap_with_spin_orbit_eV": 0.96, "magnetic_order": "antiferromagnetic"}, "notes_on_the_results": {"notes": ["HSE06 with spin–orbit coupling isn't set up here for magnets. The change that the coupling makes in r²SCAN would leave a gap of 2.09 eV, but what it does to this partly filled shell there needn't hold in HSE06."]}, "run_times": {"this_property": ["HSE06 single point with band energies, 2 runs (24 atoms, 18 k-points, bands at 9 k-points, spin-polarised): 16 to 23 min each on 32 vCPUs (Intel Xeon).", "PBEsol+U single point, with its SCF unconverged (24 atoms, 6 k-points, spin-polarised): 94 s on 4 vCPUs (Intel Xeon).", "PBEsol+U single point, 2 runs (24 atoms, 6 k-points, spin-polarised): 29 s to 5.3 min each on 4 vCPUs (Intel Xeon).", "PBEsol+U search for the lowest filling of the orbitals (24 atoms, 6 k-points, spin-polarised, light settings): 7.0 min on 4 vCPUs (Intel Xeon).", "Together these used 22 vCPU-hours."]}}